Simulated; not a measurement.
{"title": "HF replacing NH₂ on (*N)₂(*NH)Si(NH₂), on β-Si₃N₄(0001) with 6.0 NH₂ and 6.0 NH per nm²", "sort": "exchange of an end group", "process": "chemical etching, by neutral molecules or atoms in a vacuum, with no ions, light or solvent", "equation": "(*N)₂(*NH)Si(NH₂) + HF(g) → (*N)₂(*NH)SiF + NH₃(g)", "notation": "A star marks an atom that is bound to the rest of the solid, a dot a dangling bond, and (g) one molecule or atom in the gas.", "surface": "β-Si₃N₄(0001) with 6.0 NH₂ and 6.0 NH per nm².", "molecules": ["HF, hydrogen fluoride"], "series": [{"series": "A molecule breaks one of a surface atom's bonds (the proton's relay: none; the surface: β-Si₃N₄(0001) with 6.0 NH₂ and 6.0 NH per nm²; the site: 1; the bond: to NH₂; the atom's end groups: (NH₂); the atom's bonds to the solid: 3)", "what_changes": "the etchant", "here": "HF"}, {"series": "A molecule breaks one of a surface atom's bonds (the etchant: HF; the surface: β-Si₃N₄(0001) with 6.0 NH₂ and 6.0 NH per nm²; the site: 1; the bond: to NH₂; the atom's end groups: (NH₂); the atom's bonds to the solid: 3)", "what_changes": "the proton's relay", "here": "none"}, {"series": "A molecule breaks one of a surface atom's bonds (the etchant: HF; the proton's relay: none; the surface: β-Si₃N₄(0001) with 6.0 NH₂ and 6.0 NH per nm²; the site: 1; the atom's bonds to the solid: 3; the kind of bond: an end group's)", "what_changes": "the atom's end groups", "here": "(NH₂), bond to NH₂"}, {"series": "A molecule breaks one of a surface atom's bonds (the etchant: HF; the proton's relay: none; the surface: β-Si₃N₄(0001) with 6.0 NH₂ and 6.0 NH per nm²; the site: 1; the bond: to NH₂; the atom's end groups: (NH₂); the atom's bonds to the solid: 3)", "what_changes": "the reacting element", "here": "Si"}, {"series": "A molecule breaks one of a surface atom's bonds (the etchant: HF; the proton's relay: none; the atom's end groups: (NH₂); the atom's bonds to the solid: 3; the kind of bond: an end group's)", "what_changes": "the surface and its site", "here": "β-Si₃N₄(0001) with 6.0 NH₂ and 6.0 NH per nm²; site 1; (*N)₂(*NH)Si(NH₂); bond to NH₂"}], "method": {"slab": "The slab was cut from the bulk crystal, with five atomic planes. Its lowest layers are held at the bulk's places, and their cut bonds are capped with H. Its top was annealed with the learned potential PET-MAD-S 1.6, and r²SCAN+rVV10 then chose among several forms. For this record DFT relaxed all but the 60 held atoms of the slab's 159 (Si₄₅N₆₉H₄₅), in a periodic cell of 13.16 by 13.16 Å at 120° (1.50 nm²) that is 25 Å high.", "dft": "Plane-wave PAW DFT, with a cutoff of 570 eV (around which the plane waves fade out), the Γ point alone, Gaussian smearing of 0.01 eV and a dipole correction. Each gas is one molecule in a box, at the same cutoff. Structures were converged on r²SCAN+rVV10's own forces, to 0.03 eV/Å unless a doubt says otherwise, by our optimiser, in which a learned potential only chooses the next point. Each energy is then a single point with a search for lower electronic states, magnetic ones included. The values in HSE06-D3(BJ), rev-vdW-DF2, RPBE and ωB97M-V are such single points on r²SCAN+rVV10's structures, and not those methods' own minima or saddles. RPBE has no dispersion term, so can put a state that dispersion binds, as it does a large adsorbed molecule, far too high.", "search": "Paths were searched with the potential PET-MAD (PET-MAD-S 1.6, learned from r²SCAN without spin), with D3(BJ) added. From 1 choice of reacting atoms it relaxed 154 poses with the bonds half made, tried to climb from 4 of them to saddles, and drove the bonds from 16 other starts, and found 18 paths, repeats included. 2 of the lowest paths were then tried in DFT. The record gives one that runs downhill from the gas if there is one, and otherwise the lowest, preferring those without side reactions. Each saddle has a negative curvature in DFT, and was followed down on both sides. A lower path, or another reaction altogether, may exist. Any barrier between the gas and the path's start wasn't searched for in DFT. Beside those counts, a second search from 29 new starts, with another learned potential, offered DFT one further path. The path that is given came from it. The lowest product was also sought by a second search, from new starts. Adsorbed forms were then sought again, by 113 relaxations on PET-MAD, this time also keeping those in which a proton passes to a base. Some began on the nearby NH₂ groups, which was only tried for hydrogen halides. DFT relaxed none of the new forms.", "clusters": "A value “on a cluster” is the slab's in ωB97M-V, plus the named method's less ωB97M-V's on H9FN4Si, which is cut from each structure around the reacting atoms, with H on its 5 cut bonds. A gas is its own cluster. Those runs are the DFT code's, all-electron and scalar-relativistic, with the functionals in x2c-TZVPPall with added diffuse functions, and with no counterpoise correction. CCSD(T) is on restricted Hartree–Fock orbitals, with a frozen core and frozen natural orbitals, in x2c-TZVPPall, and MP2 adds the step to x2c-QZVPPall with diffuse functions, without extrapolating. Whatever the cluster leaves out, such as most of a molecule's binding by dispersion, stays the hybrid's. As a test of the cut, the change from r²SCAN+rVV10 to ωB97M-V in the barrier differs by 0.01 eV between cluster and slab, or 1% of that value.", "zero_point_terms": "They are harmonic, from the vibrations of 10 atoms at and around the reacting bonds, with all the others held.", "warnings": "The optimiser's points go through the program's interface for dynamics, which can warn of a trajectory's energy whenever the search jumps to an unrelated structure. A real change of electronic state at a given structure shows against its single point, and is then listed as a doubt."}, "known_errors": ["Where 17 saddles from the same search were set against experiments, mostly for small molecules on silicon and metals, r²SCAN+rVV10's energy from the gas was off by 0.38 eV on average (70% of their mean size), and too low in 16. Against seven measured activation energies of eliminations from silanes, halodisilanes and germanes in the gas, r²SCAN+rVV10 with zero-point terms was off by 0.18 eV on average (8%), and missed our mark on the changes between like reactions (0.28 eV off, or about 100% of their mean size). On those molecules ωB97M-V (7%) and CCSD(T) (5%) met our marks. The highest step of one atom's removal didn't predict the measured activation energies of eight whole etches of Si and SiO₂, and missed our mark. Three of those, all by halogens or their atoms, had a stage for which no path to a stable product was found, and the other five were off by 0.8 eV on average (about 80%).", "In a random 44 steps with a whole barrier, a harder search from another seed moved that by a mean 0.04 eV (3%), and lowered no highest saddle by over 0.05 eV, but in two it found only a barrier 0.3 or 0.5 eV (5 or 48%) higher. Of eight with a partial or stray path, it lowered one by 1.05 eV (75% of those barriers' mean). Of 11 with no barrier, it gave a saddle in one. ", "Energies are electronic ones, extrapolated to no smearing, with no zero-point, thermal or entropy terms and no spin–orbit coupling. They hold for this slab and coverage, and the slab's size wasn't varied for this case.", "A lower adsorbed form may still lie nearby. "], "doubts": ["The crystal's own narrow channels run straight through the slab, to its held back."], "reacting_bonds": {"mechanism_searched": "The reacting Si atom gains F, and the N atom from which it parts gains H.", "site_and_mechanism": "directly", "bonds_to_form": ["Si85–F160", "N133–H161"], "bonds_to_break": ["F160–H161", "Si85–N133"]}, "outcome": "Two saddles were found on the path.", "values": [{"quantity": "barrier", "definition": "The energy of saddle 2 less that of the path's start. It's the path's largest rise from a minimum to a later saddle. Each method takes its own largest such value, among the sound states that it calculated, so in CCSD(T) on a cluster it's from the path's start to saddle 1.", "eV": {"r²SCAN+rVV10": 0.98, "CCSD(T) on a cluster": 0.96, "HSE06-D3(BJ)": 1.12, "rev-vdW-DF2": 1.05, "RPBE": 1.23, "ωB97M-V": 0.92}, "agreement": "The slab's 4 methods with dispersion span 0.20 eV, or 20% of r²SCAN+rVV10's value.", "zero_point_term_to_add_eV": {"r²SCAN+rVV10": 0.07}}, {"quantity": "saddle's energy from the gas", "definition": "The energy of saddle 2 less that of the reactants apart. It's negative where the saddle lies below the gas's level. Each method takes its own largest such value, among the sound states that it calculated, so in CCSD(T) on a cluster it's from the reactants apart to saddle 1.", "eV": {"r²SCAN+rVV10": 0.19, "CCSD(T) on a cluster": 0.33, "HSE06-D3(BJ)": 0.4, "rev-vdW-DF2": 0.32, "RPBE": 0.74, "ωB97M-V": 0.24}, "agreement": "The slab's 4 methods with dispersion agree on the sign, and span 0.21 eV, or 111% of r²SCAN+rVV10's value. RPBE, without dispersion, has the same sign as r²SCAN+rVV10.", "zero_point_term_to_add_eV": {"r²SCAN+rVV10": 0.15}}, {"quantity": "reverse barrier", "definition": "The energy of saddle 2 less that of the path's end. It's the largest such rise on the way back from the path's end. Each method takes its own largest such value, among the sound states that it calculated, so in CCSD(T) on a cluster it's from the path's end to saddle 1.", "eV": {"r²SCAN+rVV10": 1.54, "CCSD(T) on a cluster": 1.62, "HSE06-D3(BJ)": 1.6, "rev-vdW-DF2": 1.54, "RPBE": 1.92, "ωB97M-V": 1.53}, "agreement": "The slab's 4 methods with dispersion span 0.07 eV, or 5% of r²SCAN+rVV10's value.", "zero_point_term_to_add_eV": {"r²SCAN+rVV10": 0.05}}, {"quantity": "adsorption energy", "definition": "The energy of the path's start less that of the reactants apart. It's negative where the gas binds, before it reacts. Only places near the reacting sites were searched.", "eV": {"r²SCAN+rVV10": -0.8, "CCSD(T) on a cluster": -0.63, "HSE06-D3(BJ)": -0.72, "rev-vdW-DF2": -0.73, "RPBE": -0.5, "ωB97M-V": -0.67}, "agreement": "The slab's 4 methods with dispersion agree on the sign, and span 0.13 eV, or 16% of r²SCAN+rVV10's value. RPBE, without dispersion, has the same sign as r²SCAN+rVV10.", "zero_point_term_to_add_eV": {"r²SCAN+rVV10": 0.08}}, {"quantity": "reaction energy", "definition": "The energy of the products apart less that of the reactants apart. It's negative where the step releases energy. The surface after was relaxed from this path's end, and may not be in its lowest form.", "eV": {"r²SCAN+rVV10": -1.04, "CCSD(T) on a cluster": -0.99, "HSE06-D3(BJ)": -0.89, "rev-vdW-DF2": -0.94, "RPBE": -1.14, "ωB97M-V": -0.99}, "agreement": "The slab's 4 methods with dispersion agree on the sign, and span 0.15 eV, or 14% of r²SCAN+rVV10's value. RPBE, without dispersion, has the same sign as r²SCAN+rVV10.", "zero_point_term_to_add_eV": {"r²SCAN+rVV10": 0.03}}, {"quantity": "reaction energy before anything leaves", "definition": "The energy of the path's end less that of the reactants apart.", "eV": {"r²SCAN+rVV10": -1.35, "CCSD(T) on a cluster": -1.29, "HSE06-D3(BJ)": -1.2, "rev-vdW-DF2": -1.22, "RPBE": -1.18, "ωB97M-V": -1.29}, "agreement": "The slab's 4 methods with dispersion agree on the sign, and span 0.15 eV, or 11% of r²SCAN+rVV10's value. RPBE, without dispersion, has the same sign as r²SCAN+rVV10.", "zero_point_term_to_add_eV": {"r²SCAN+rVV10": 0.09}}, {"quantity": "desorption energy of what leaves", "definition": "The energy of the products apart less that of the path's end. It includes the surface's relaxation afterwards, and no barrier to it was searched for.", "eV": {"r²SCAN+rVV10": 0.31, "CCSD(T) on a cluster": 0.3, "HSE06-D3(BJ)": 0.31, "rev-vdW-DF2": 0.28, "RPBE": 0.04, "ωB97M-V": 0.3}, "agreement": "The slab's 4 methods with dispersion agree on the sign, and span 0.03 eV, or 10% of r²SCAN+rVV10's value. RPBE, without dispersion, has the same sign as r²SCAN+rVV10.", "zero_point_term_to_add_eV": {"r²SCAN+rVV10": -0.06}}], "rate_constants": {"about": "log₁₀ of rates in s⁻¹ over one saddle at one site, by harmonic transition-state theory. Each takes its method's energies, and r²SCAN+rVV10's quantum vibrations of the atoms that the zero-point terms cover, with those under 50 cm⁻¹ raised to that. The spread is that of the methods with dispersion. It isn't the whole error, since tunnelling, other paths, anharmonic motion and the other atoms' entropy are left out. None is given where a barrier is too low for the theory, or from a molecule that the method binds by under 3kT. They haven't been checked against measurements, and aren't rates of growth or etching.", "tables": [{"of": "From the gas over saddle 2. It's for a free site and an ideal gas at 1 Torr, and holds while adsorbed molecules mostly desorb again. None is given where they would mostly fill the site.", "rates": [{"celsius": 250, "log10_per_second": {"r²SCAN+rVV10": -0.5, "CCSD(T) on a cluster": -1.8, "HSE06-D3(BJ)": -2.6, "rev-vdW-DF2": -1.8, "RPBE": -5.9, "ωB97M-V": -1.1}, "spread_in_decades": 2.1}, {"celsius": 600, "log10_per_second": {"r²SCAN+rVV10": 0.7, "CCSD(T) on a cluster": -0.1, "HSE06-D3(BJ)": -0.6, "rev-vdW-DF2": -0.1, "RPBE": -2.5, "ωB97M-V": 0.3}, "spread_in_decades": 1.3}]}, {"of": "From the path's start over saddle 2. The molecule can desorb instead, so this doesn't rank gases by how readily they react.", "rates": [{"celsius": 25, "log10_per_second": {"r²SCAN+rVV10": -5.6, "CCSD(T) on a cluster": -4.9, "HSE06-D3(BJ)": -7.8, "rev-vdW-DF2": -6.7, "RPBE": -9.8, "ωB97M-V": -4.4}, "spread_in_decades": 3.4}, {"celsius": 250, "log10_per_second": {"r²SCAN+rVV10": 2.2, "CCSD(T) on a cluster": 2.5, "HSE06-D3(BJ)": 0.9, "rev-vdW-DF2": 1.6, "RPBE": -0.2, "ωB97M-V": 2.8}, "spread_in_decades": 1.9}, {"celsius": 600, "log10_per_second": {"r²SCAN+rVV10": 6.3, "CCSD(T) on a cluster": 6.5, "HSE06-D3(BJ)": 5.5, "rev-vdW-DF2": 5.9, "RPBE": 4.9, "ωB97M-V": 6.7}, "spread_in_decades": 1.2}]}, {"of": "Backwards from the path's end over saddle 2. The molecule can desorb instead, so this doesn't rank gases by how readily they react.", "rates": [{"celsius": 25, "log10_per_second": {"r²SCAN+rVV10": -15.4, "CCSD(T) on a cluster": -16.6, "HSE06-D3(BJ)": -16.6, "rev-vdW-DF2": -15.5, "RPBE": null, "ωB97M-V": -15.4}, "spread_in_decades": 1.2}, {"celsius": 250, "log10_per_second": {"r²SCAN+rVV10": -4.1, "CCSD(T) on a cluster": -4.8, "HSE06-D3(BJ)": -4.8, "rev-vdW-DF2": -4.2, "RPBE": null, "ωB97M-V": -4.1}, "spread_in_decades": 0.7}, {"celsius": 600, "log10_per_second": {"r²SCAN+rVV10": 1.9, "CCSD(T) on a cluster": 1.5, "HSE06-D3(BJ)": 1.5, "rev-vdW-DF2": null, "RPBE": null, "ωB97M-V": 1.9}}]}]}, "notes": ["A separate search over sites and conformers found no product of this equation alone that lies more than 0.05 eV below this path's."], "states": {"about": "All of these are r²SCAN+rVV10's, unless a key names another method. An atom's number is its place in the cell, and a bonded neighbour is any atom within about 1.3 times the sum of the covalent radii, which at a saddle can be a mere contact. Energies count from the surface before the step, with any arriving gas far away. An imaginary wavenumber is from DFT's curvature along a direction that the optimiser's model gave, so its size is a lower limit. Stiff vibrations are the harmonic ones above 1300 cm⁻¹, of the atoms around the reacting bonds alone. A slab's gap and edges are those of the whole thin slab at its k-points, surface states and underside included, so they aren't the material's own. Where a molecule has no bound empty level, its LUMO is a state of its box. The dipole is the whole cell's, and is positive where its positive end is on top.", "in_order": [{"state": "the surface before the step", "is": "a minimum", "lengths_Å": {"Si85–N133": 1.73}, "stiff_vibrations_per_cm": [1535, 3418, 3527, 3625], "bonded_neighbours_Å": {"Si85": "N99 1.71, N94 1.73, N133 1.73, N79 1.73", "N133": "H139 1.01, H136 1.01, Si85 1.73"}, "bader_charges_e": {"Si85": 3.22, "N133": -1.57}, "gap_eV": {"r²SCAN+rVV10": 3.73, "HSE06-D3(BJ)": 4.21}, "band_edges_from_the_vacuum_eV": {"r²SCAN+rVV10": {"highest_filled": -4.25, "lowest_empty": -0.52}, "HSE06-D3(BJ)": {"highest_filled": -4.84, "lowest_empty": -0.63}}, "dipole_e_Å": 0.76}, {"state": "the arriving gas", "is": "a molecule of HF", "lengths_Å": {"F160–H161": 0.92}, "stiff_vibrations_per_cm": [4095], "bonded_neighbours_Å": {"F160": "H161 0.92", "H161": "F160 0.92"}, "bader_charges_e": {"F160": -0.72, "H161": 0.72}, "homo_lumo_gap_eV": {"r²SCAN+rVV10": 9.73, "HSE06-D3(BJ)": 10.74}}, {"state": "the path's start", "is": "a minimum", "energy_eV": -0.8, "lengths_Å": {"Si85–F160": 3.3, "N133–H161": 1.47, "F160–H161": 1.02, "Si85–N133": 1.76}, "stiff_vibrations_per_cm": [1590, 2179, 3412, 3506, 3560], "bonded_neighbours_Å": {"Si85": "N99 1.70, N94 1.71, N79 1.73, N133 1.76", "N133": "H136 1.01, H139 1.02, Si85 1.76", "F160": "H161 1.02", "H161": "F160 1.02"}, "bader_charges_e": {"Si85": 3.22, "N133": -1.53, "F160": -0.8, "H161": 0.67, "sum over the atoms from the gas": -0.12}, "gap_eV": {"r²SCAN+rVV10": 3.96, "HSE06-D3(BJ)": 4.49}, "dipole_e_Å": 0.32}, {"state": "saddle 1", "is": "a saddle", "energy_eV": 0.09, "lengths_Å": {"Si85–F160": 2.12, "N133–H161": 1.02, "F160–H161": 1.8, "Si85–N133": 1.85}, "angles_deg": {"H161–F160–Si85": 72, "N133–Si85–F160": 72, "F160–H161–N133": 109, "Si85–N133–H161": 103}, "imaginary_wavenumber_per_cm": 184, "stiff_vibrations_per_cm": [1566, 1610, 3216, 3353, 3441, 3538], "bonded_neighbours_Å": {"Si85": "N99 1.69, N94 1.71, N79 1.82, N133 1.85, F160 2.12", "N133": "H161 1.02, H136 1.02, H139 1.03, Si85 1.85", "F160": "Si85 2.12", "H161": "N133 1.02"}, "bader_charges_e": {"Si85": 3.22, "N133": -1.42, "F160": -0.86, "H161": 0.48}, "gap_eV": {"r²SCAN+rVV10": 3.8, "HSE06-D3(BJ)": 4.33}, "dipole_e_Å": 0.51}, {"state": "intermediate 1", "is": "a minimum", "energy_eV": 0.0, "lengths_Å": {"Si85–F160": 1.78, "N133–H161": 1.02, "F160–H161": 2.23, "Si85–N133": 1.96}}, {"state": "saddle 2", "is": "a saddle", "energy_eV": 0.19, "lengths_Å": {"Si85–F160": 1.67, "N133–H161": 1.02, "F160–H161": 2.52, "Si85–N133": 2.49}, "angles_deg": {"H161–F160–Si85": 84, "N133–Si85–F160": 65, "F160–H161–N133": 68, "Si85–N133–H161": 102}, "imaginary_wavenumber_per_cm": 180, "stiff_vibrations_per_cm": [1659, 1670, 3439, 3554, 3564, 3590], "bonded_neighbours_Å": {"Si85": "F160 1.67, N99 1.71, N94 1.73, N79 1.77", "N133": "H139 1.01, H136 1.01, H161 1.02", "F160": "Si85 1.67", "H161": "N133 1.02"}, "bader_charges_e": {"Si85": 3.23, "N133": -1.09, "F160": -0.9, "H161": 0.37}, "gap_eV": {"r²SCAN+rVV10": 3.73, "HSE06-D3(BJ)": 4.24}, "dipole_e_Å": 0.66}, {"state": "the path's end", "is": "a minimum", "energy_eV": -1.35, "lengths_Å": {"Si85–F160": 1.61, "N133–H161": 1.01, "F160–H161": 3.73, "Si85–N133": 4.23}, "stiff_vibrations_per_cm": [1665, 1682, 3399, 3449, 3556, 3579], "bonded_neighbours_Å": {"Si85": "F160 1.61, N99 1.70, N94 1.71, N79 1.71", "N133": "H161 1.01, H136 1.02, H139 1.02", "F160": "Si85 1.61", "H161": "N133 1.01"}, "bader_charges_e": {"Si85": 3.26, "N133": -1.09, "F160": -0.9, "H161": 0.35}, "gap_eV": {"r²SCAN+rVV10": 3.81, "HSE06-D3(BJ)": 4.29}, "dipole_e_Å": 0.67}, {"state": "the surface after the step", "is": "a minimum", "lengths_Å": {"Si85–F160": 1.61}, "stiff_vibrations_per_cm": [3405], "bonded_neighbours_Å": {"Si85": "F160 1.61, N99 1.70, N94 1.71, N79 1.72", "F160": "Si85 1.61"}, "bader_charges_e": {"Si85": 3.26, "F160": -0.89}, "gap_eV": {"r²SCAN+rVV10": 3.89, "HSE06-D3(BJ)": 4.38}, "band_edges_from_the_vacuum_eV": {"r²SCAN+rVV10": {"highest_filled": -4.43, "lowest_empty": -0.54}, "HSE06-D3(BJ)": {"highest_filled": -5.02, "lowest_empty": -0.65}}, "dipole_e_Å": 0.61}, {"state": "the leaving gas", "is": "a molecule of NH₃", "lengths_Å": {"N133–H161": 1.01}, "stiff_vibrations_per_cm": [1669, 1669, 3475, 3591, 3592], "bonded_neighbours_Å": {"N133": "H136 1.01, H139 1.01, H161 1.01", "H161": "N133 1.01"}, "bader_charges_e": {"N133": -1.05, "H161": 0.35}, "homo_lumo_gap_eV": {"r²SCAN+rVV10": 6.23, "HSE06-D3(BJ)": 6.76}}]}, "structures": {"about": "Positions in Å of the reacting groups and the atoms that hold them, with the vacuum along +z. The minima and saddles are r²SCAN+rVV10's. The slab is periodic in its plane, so two bonded atoms may be printed a cell apart.", "the path's start": "N79 1.96 1.38 11.55; Si85 1.54 2.23 12.99; N94 2.20 3.80 13.17; N99 -0.16 2.39 12.93; N133 1.86 1.38 14.50; H136 2.78 1.52 14.89; H139 1.72 0.38 14.39; F160 0.14 2.42 15.97; H161 0.87 1.96 15.42", "saddle 1": "N79 1.95 1.40 11.62; Si85 1.48 2.26 13.16; N94 2.21 3.80 13.15; N99 -0.19 2.35 12.91; N133 2.47 1.18 14.30; H136 3.45 1.21 14.02; H139 2.13 0.21 14.22; F160 0.77 2.55 15.13; H161 2.28 1.59 15.22", "saddle 2": "N79 1.94 1.37 11.64; Si85 1.48 2.18 13.15; N94 2.23 3.74 13.22; N99 -0.17 2.50 12.84; N133 3.25 1.01 14.45; H136 4.08 0.53 14.12; H139 2.68 0.36 14.96; F160 1.06 1.74 14.70; H161 3.54 1.73 15.10", "the path's end": "N79 1.97 1.39 11.53; Si85 1.54 2.23 12.96; N94 2.19 3.80 13.16; N99 -0.15 2.40 12.95; N133 3.96 2.22 16.43; H136 4.61 1.48 16.19; H139 3.08 1.97 15.98; F160 2.00 1.40 14.26; H161 3.82 2.16 17.43"}, "run_times": ["search for the step's paths with the learned potential PET-MAD and D3(BJ) (161 atoms): 3,688 s on 16 vCPUs (AMD EPYC).", "starts for a second search with the learned potential PET-MAD and D3(BJ) (161 atoms): 658 s on 8 vCPUs (AMD EPYC).", "searches for saddles and their ends with a learned potential, and not DFT (161 atoms): 72 s on one shared H100.", "single points on a second search's paths with the learned potential PET-MAD and D3(BJ) (161 atoms): 293 s on 4 vCPUs (AMD EPYC).", "r²SCAN+rVV10 relaxation, with the learned potential PET-MAD choosing the steps, 6 runs (157 to 161 atoms): 33 to 68 s each on 16 vCPUs (AMD EPYC).", "r²SCAN+rVV10 single point, with a search for lower electronic states, 11 runs (157 to 161 atoms): 46 to 210 s each on 16 vCPUs (AMD EPYC, Intel Xeon).", "r²SCAN+rVV10 relaxation of a molecule in the DFT code, with the learned potential PET-MAD choosing the steps, 3 runs (2 to 4 atoms): 11 to 22 s each on 8 vCPUs (AMD EPYC).", "r²SCAN+rVV10 single point of a molecule in the DFT code, with a search for lower electronic states, 3 runs (2 to 4 atoms): 17 to 21 s each on 8 vCPUs (AMD EPYC).", "r²SCAN+rVV10 search for saddles and their ends in the DFT code, with the learned potential PET-MAD choosing the steps (161 atoms): 910 s on 16 vCPUs (AMD EPYC).", "search for the lowest product with the learned potential PET-MAD and D3(BJ) (161 atoms): 442 s on 16 vCPUs (AMD EPYC).", "first guesses at the step's saddles with the learned potential PET-MAD and D3(BJ) (161 atoms): 497 s on 16 vCPUs (Intel Xeon).", "relaxations with a learned potential, and not DFT (157 atoms): 25 s on one shared H100.", "checks of the proposed structures with the learned potential PET-MAD and D3(BJ) (161 atoms): 54 s on 8 vCPUs (AMD EPYC).", "rev-vdW-DF2 single point of a molecule in the DFT code, with a search for lower electronic states, 2 runs (2 to 4 atoms): 9 to 10 s each on 8 vCPUs (AMD EPYC).", "RPBE single point of a molecule in the DFT code, with a search for lower electronic states, 2 runs (2 to 4 atoms): 6 to 7 s each on 8 vCPUs (AMD EPYC).", "HSE06-D3(BJ) single point of a molecule in the DFT code, with a search for lower electronic states, 2 runs (2 to 4 atoms): 10 to 12 s each on 8 vCPUs (AMD EPYC).", "ωB97M-V single point of a molecule in the DFT code, with a search for lower electronic states, 2 runs (2 to 4 atoms): 29 to 30 s each on 8 vCPUs (AMD EPYC).", "rev-vdW-DF2 single point, with a search for lower electronic states (159 atoms): 31 s on 16 vCPUs (AMD EPYC).", "RPBE single point, with a search for lower electronic states (159 atoms): 23 s on 16 vCPUs (AMD EPYC).", "HSE06-D3(BJ) single point, with a search for lower electronic states (159 atoms): 17 s on one H200.", "ωB97M-V single point, with a search for lower electronic states (159 atoms): 26 s on one H200.", "rev-vdW-DF2 single points on 5 structures in the DFT code, with a search for lower electronic states (161 atoms): 179 s on 16 vCPUs (AMD EPYC).", "RPBE single points on 5 structures in the DFT code, with a search for lower electronic states (161 atoms): 120 s on 16 vCPUs (AMD EPYC).", "HSE06-D3(BJ) single points on 5 structures in the DFT code, with a search for lower electronic states (161 atoms): 75 s on one H200.", "ωB97M-V single points on 5 structures in the DFT code, with a search for lower electronic states (161 atoms): 125 s on one H200.", "r²SCAN+rVV10 force constants by finite differences in the DFT code, 6 runs (157 to 161 atoms): 241 to 414 s each on 16 vCPUs (AMD EPYC).", "r²SCAN+rVV10 force constants by finite differences in the DFT code, 2 runs (2 to 4 atoms): 25 to 42 s each on 8 vCPUs (AMD EPYC).", "search for adsorbed complexes with the learned potential PET-MAD and D3(BJ) (161 atoms): 938 s on 16 vCPUs (AMD EPYC).", "single points of a molecule or a capped cluster in HSE06-D3(BJ), ωB97M-V, r²SCAN+rVV10, in a triple-zeta basis, in the DFT code, 8 runs (2 to 15 atoms): 3 to 7 s each on 8 vCPUs (AMD EPYC).", "CCSD(T) of a molecule or a capped cluster in a triple-zeta basis, with MP2 in a quadruple-zeta one, in the DFT code, 4 runs (2 to 13 atoms): 4 to 41 s each on 8 vCPUs (AMD EPYC).", "CCSD(T) of a molecule or a capped cluster in a triple-zeta basis, with MP2 in a quadruple-zeta one, in the DFT code, 4 runs (15 atoms): 22 to 31 s each on 16 vCPUs (AMD EPYC)."]}